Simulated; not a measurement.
{"formula": "NaBaP3O6N3H3", "space_group": "C2/m", "property": "large polarons", "method": {"name": "r²SCAN, by Fröhlich's model and Feynman's solution of it, from the band masses, the Born charges and the vibrations at Γ", "program": "dft", "known_error": "In our tests on six simple semiconductors and halides, the electrons' coupling lay within 20% of the value that follows from measurements in five (listed by Devreese, arXiv:cond-mat/0004497) and was half of it in CuCl (whose measured phonon we took from memory), and holes, edges of d or f bands and compounds of Pb, Bi or Po weren't tested."}, "notes": ["Masses are in electron masses, at the polar phonons' energy from each band edge, and α is the Fröhlich coupling. The model leaves out short-range forces, which can trap a carrier whatever its α.", "Here k is in the reciprocal vectors of the cell that is given.", "The remaining notes are on the crystal's structure and ground state.", "The gap in r²SCAN is typically 20 to 30% too narrow, by our tests."], "caution": "Some of these results are doubtful; see the notes after them.", "values": {"electron_frohlich_coupling": 2.98, "electron_polaron_binding_meV": 147, "electron_polaron_mass_m_e": 0.94, "hole_frohlich_coupling": 8.32, "hole_polaron_binding_meV": null, "hole_polaron_mass_m_e": null, "mean_longitudinal_polar_phonon_meV": 47}, "structure": {"cell": {"a": 10.831, "b": 10.33, "c": 7.923, "beta": 115.48}, "sites": [["Na", "4g", 0, 0.1787, 0], ["Ba", "4i", 0.4311, 0, 0.1933], ["P", "4i", 0.1994, 0, 0.4152], ["P", "8j", 0.2061, 0.1427, 0.7409], ["O", "4i", 0.1084, 0, 0.208], ["O", "4i", 0.3512, 0, 0.4741], ["O", "8j", 0.1176, 0.2436, 0.7701], ["O", "8j", 0.1403, 0.3492, 0.1584], ["N", "4i", 0.166, 0, 0.8108], ["N", "8j", 0.1595, 0.1284, 0.5111], ["H", "4i", 0.0669, 0, 0.7951], ["H", "8j", 0.0787, 0.1831, 0.4251]], "relaxed_in": "r²SCAN", "starting_structure": "a measured one from the Crystallography Open Database"}, "ground_state": {"method": "r²SCAN", "program": "dft", "energy_above_hull_meV_per_atom": 0, "magnetic_order": "none"}, "notes_on_the_results": {"notes": ["ε∞ is 2.71 and ε₀ is 7.21, and 1/ε∞ − 1/ε₀, as a mean over directions, is 0.227. The longitudinal polar modes that screen most lie between 18 and 154 meV. One mean stands for them only roughly.", "Electrons, at Γ: the conductivity mass is 0.51, and α uses ⟨√m⟩² = 0.51. Summed over the polar modes, α is 2.98, and with a mean phonon of 47 meV the length √(ħ/2mω) is 12.6 Å. The polaron is bound by 147 meV, and its mass is 0.94.", "Holes, at the zone-boundary point k = (0, 1, 0): the conductivity mass is 2.9, and α uses ⟨√m⟩² = 3.9. Summed over the polar modes, α is 8.32, and with a mean phonon of 47 meV the length √(ħ/2mω) is 4.6 Å. The polaron is bound by 479 meV, and its mass is 520. With the band's anisotropy, the coupling is taken to add to the polaron's mass as α = 10.95 would in a round band. By direction and band, the masses run from about 1.9 to 43 or more, so one mass stands for them only roughly. The polaron's binding and mass count as no value, since so strongly coupled a carrier may well trap itself and hop, which a large polaron's model doesn't describe."]}, "run_times": {"this_property": ["r²SCAN DFPT Γ-point phonons, permittivity and Born charges with their ground state (34 atoms, 3×3×3 k-mesh, further k-points of its own for the field's response): 85 s on 16 vCPUs (Intel Xeon).", "r²SCAN single point with band energies, 2 runs (34 atoms, 3×3×3 k-mesh, bands at 105 k-points): 23 to 24 s each on 16 vCPUs.", "Together these used 35 vCPU-minutes."]}}